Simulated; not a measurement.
{"formula": "K2PdS8O26", "space_group": "P-1", "property": "band gap under pressure", "method": {"name": "r²SCAN, from cells of slightly less and more volume with the shape and atoms relaxed, at 0 K", "program": "dft", "known_error": "In our tests of r²SCAN on nine mostly stiff crystals without moments, the gap's dE/d ln V was on average 1.0 eV from the measured one and its dE/dP 7 meV per GPa, though a soft crystal's error per GPa can be many times that."}, "notes": ["The remaining notes are on the crystal's structure and ground state.", "In our tests on compounds of Rh, Ir, Pd, Pt or Au with oxygen or a halogen, the gap in r²SCAN was typically 30 to 50% narrower than HSE06's, which may itself be too wide."], "caution": "Some of these results are doubtful; see the notes after them.", "values": {"gap_slope_with_pressure_meV_per_GPa": 21.3, "gap_slope_with_log_volume_eV": -0.29, "least_direct_gap_slope_with_log_volume_eV": -0.3, "hydrostatic_bulk_modulus_GPa": 13.5}, "structure": {"cell": {"a": 7.427, "b": 8.743, "c": 8.993, "alpha": 79.04, "beta": 90.18, "gamma": 71.87}, "sites": [["K", "2i", 0.3737, 0.7329, 0.6461], ["Pd", "1a", 0, 0, 0], ["S", "2i", 0.1292, 0.6838, 0.2725], ["S", "2i", 0.1706, 0.1741, 0.2048], ["S", "2i", 0.2784, 0.2205, 0.6884], ["S", "2i", 0.3752, 0.3071, 0.9675], ["O", "2i", 0.0207, 0.7535, 0.7623], ["O", "2i", 0.083, 0.3573, 0.6822], ["O", "2i", 0.089, 0.7616, 0.1097], ["O", "2i", 0.149, 0.7863, 0.373], ["O", "2i", 0.1937, 0.3291, 0.0588], ["O", "2i", 0.2041, 0.0348, 0.1252], ["O", "2i", 0.2538, 0.5194, 0.2939], ["O", "2i", 0.2574, 0.071, 0.6653], ["O", "2i", 0.3219, 0.1457, 0.3146], ["O", "2i", 0.3547, 0.46, 0.87], ["O", "2i", 0.3505, 0.1766, 0.8672], ["O", "2i", 0.4009, 0.2956, 0.605], ["O", "2i", 0.4578, 0.7813, 0.9375]], "relaxed_in": "r²SCAN", "starting_structure": "a calculated one from the Materials Project"}, "ground_state": {"method": "r²SCAN", "program": "dft", "energy_above_hull_meV_per_atom": 0, "band_gap_eV": 2.07, "magnetic_order": "none"}, "notes_on_the_results": {"notes": ["With 2% less and more volume (steps of 0.02 in ln V), and the shape and atoms relaxed, the pressure changes by +0.29 and −0.25 GPa, which is a bulk modulus of 13.5 GPa. Each 1% of volume changes a by 0.24%, b by 0.63% and c by 0.13%, and the angles too.", "The r²SCAN gap changes by +5 meV when squeezed and by −6 meV when stretched, so dE/d ln V is −0.29 eV and dE/dP is 21.3 meV per GPa.", "The gap stays direct, so the least direct gap has nearly the same slope.", "A slope of under 1 eV in the volume is within the method's error, so even its sign is unsure.", "The remaining notes are on the crystal's structure and ground state.", "The crystal's relaxation moved far from the starting structure."]}, "run_times": {"this_property": ["r²SCAN relaxation in a fixed cell, 11 runs (37 atoms, 80 k-points): from 32 s (2 steps) to 2.4 min (10 steps) on 16 vCPUs (AMD EPYC), summing to 16 min.", "r²SCAN single point with band energies, 3 runs (37 atoms, 18 k-points): from 18 s (bands at 56 k-points) to 26 s (bands at 57 k-points) on 16 vCPUs (AMD EPYC), summing to 65 s.", "Together these used 4.6 vCPU-hours."]}}